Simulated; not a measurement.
{"formula": "BaBe2Si2O7", "space_group": "Pnma", "property": "lattice thermal conductivity", "of": {"temperature_K": 600}, "method": {"name": "the phonons' Boltzmann equation with three-phonon, four-phonon and isotope scattering, and wave-like tunnelling between branches, on forces from r²SCAN", "program": "The DFT code, phono3py 4.13 and FourPhonon 1.3, with our own scripts for the force constants", "known_error": "In our test of r²SCAN near 300 K on 44 crystals that are bonded in three dimensions, it lay typically 13% above single crystals' measured values and 50% above polycrystals', and one in ten was off by a factor of 2."}, "notes": ["The conductivity is a mean over directions, for the perfect lattice as it is at 0 K, whether or not that survives to this temperature.", "The force constants were fitted to the forces in 36 randomly displaced supercells, with Born charges found by perturbation theory with r²SCAN.", "The strongest bonds set the cubic forces' share, which says little of a loosely held atom.", "The carriers' medians are weighted by the heat that each mode carries, and that of the free path needn't be the product of the other two. These medians follow whichever modes still carry the heat, so more scattering can raise them.", "Branches are counted from the lowest at each wavevector.", "The phonons' mesh has 81 wavevectors, and a listed mode's share of the heat is that of all its equivalent wavevectors together. The modes nearest Γ also stand for the longer waves that the mesh misses, so their shares, and those of the lowest frequencies, depend on the mesh.", "Tunnelling between branches is in the conductivity, and is left out of the shares of the heat and of the medians.", "Wavevectors q are in the reciprocal axes of the conventional cell.", "The remaining notes are on the crystal's structure and ground state.", "The gap in r²SCAN is typically 20 to 30% too narrow, by our tests."], "structure": {"cell": {"a": 9.812, "b": 11.677, "c": 4.676}, "sites": [["Ba", "4c", 0.1517, 0.25, 0.2492], ["Be", "8d", 0.1627, 0.0007, 0.7013], ["Si", "8d", 0.0884, 0.6217, 0.199], ["O", "4c", 0.3548, 0.25, 0.7937], ["O", "8d", 0.0702, 0.1143, 0.7172], ["O", "8d", 0.108, 0.6126, 0.857], ["O", "8d", 0.1878, 0.5292, 0.3571]], "relaxed_in": "r²SCAN", "starting_structure": "a measured one from the Crystallography Open Database"}, "values": {"conductivity_W_per_m_K": 2.8, "conductivity_by_axis_W_per_m_K": {"a": 2.7, "b": 2.7, "c": 3.1}, "isotopically_pure_conductivity_W_per_m_K": 2.9, "conductivity_in_100_nm_grains_W_per_m_K": 2.6, "conductivity_by_axis_within_one_100_nm_grain_W_per_m_K": {"a": 2.5, "b": 2.5, "c": 2.7}, "frequency_below_which_heat_is_carried_in_100_nm_grains_cm-1": {"50%": 185, "90%": 564}, "percent_of_heat_by_the_lowest_three_branches_in_100_nm_grains": 32, "lattice_thermal_diffusivity_mm2_per_s": 0.89, "isochoric_heat_capacity_MJ_per_m3_K": 3.16, "heat_carriers": {"median_free_path_nm": 2.4, "median_speed_km_per_s": 2.5, "median_lifetime_ps": 1.2, "percent_of_heat_capacity_that_carries_half_the_heat": 3.0}, "frequency_below_which_heat_is_carried_cm-1": {"50%": 128, "90%": 548}, "percent_of_heat_by_frequency_cm-1": {"0 to 100": 45, "100 to 200": 13, "200 to 300": 12, "300 to 400": 6, "400 to 500": 9, "500 to 600": 8, "600 to 700": 2, "700 to 800": 1, "over 800": 4}, "percent_of_heat_by_branch": {"1": 12, "2": 18, "3": 10, "4": 1, "5": 0, "6": 0, "7 to 144": 59}, "modes_that_carry_the_most_heat": [{"branch": 3, "at": "q = (0, 0, 1/9)", "equivalent_wavevectors": 2, "frequency_cm-1": 53, "speed_km_per_s": 6.0, "lifetime_ps": 11, "percent_of_heat": 5.6}, {"branch": 2, "at": "q = (0, 0, 1/9)", "equivalent_wavevectors": 2, "frequency_cm-1": 32, "speed_km_per_s": 3.9, "lifetime_ps": 25, "percent_of_heat": 5.1}, {"branch": 2, "at": "q = (1/3, 0, 0)", "equivalent_wavevectors": 2, "frequency_cm-1": 45, "speed_km_per_s": 3.5, "lifetime_ps": 15, "percent_of_heat": 4.4}, {"branch": 3, "at": "q = (0, 1/3, 0)", "equivalent_wavevectors": 2, "frequency_cm-1": 57, "speed_km_per_s": 4.5, "lifetime_ps": 9.7, "percent_of_heat": 3.9}, {"branch": 1, "at": "q = (0, 1/3, 1/9)", "equivalent_wavevectors": 4, "frequency_cm-1": 47, "speed_km_per_s": 3.0, "lifetime_ps": 9.8, "percent_of_heat": 2.7}, {"branch": 2, "at": "q = (0, 1/3, 0)", "equivalent_wavevectors": 2, "frequency_cm-1": 38, "speed_km_per_s": 3.6, "lifetime_ps": 8.1, "percent_of_heat": 2.1}, {"branch": 2, "at": "q = (1/3, 0, 1/9)", "equivalent_wavevectors": 4, "frequency_cm-1": 53, "speed_km_per_s": 2.8, "lifetime_ps": 7.2, "percent_of_heat": 2.0}, {"branch": 1, "at": "q = (1/3, 1/3, 0)", "equivalent_wavevectors": 4, "frequency_cm-1": 51, "speed_km_per_s": 2.6, "lifetime_ps": 7.4, "percent_of_heat": 1.7}], "heat_capacity_weighted_anharmonic_linewidth_percent_of_frequency": 2.7, "cubic_forces_at_classical_thermal_displacements_percent_of_harmonic": 19, "four_phonon_percent_of_heat_carrying_phonons_scattering": 12, "tunnelling_percent_of_conductivity": 33}, "ground_state": {"method": "r²SCAN", "program": "dft", "energy_above_hull_meV_per_atom": 0, "magnetic_order": "none"}, "notes_on_the_results": {"notes": ["The conductivity would be 10% higher without four-phonon scattering, and unchanged in the relaxation-time approximation.", "Our own correction for the longest sound waves, which phono3py's mesh samples poorly, gives 9% of the conductivity.", "The grains' walls are taken to scatter every phonon. The conductivity in grains includes 0.92 W/(m K) of tunnelling, which was calculated again with the walls' scattering added to the modes' widths. The values by axis within one grain include tunnelling.", "Tunnelling isn't calculated again for the mean values without four-phonon scattering and with one isotope of each element, but is held at 0.92 W/(m K).", "By the fitted force constants, the lowest optical mode at Γ is 63 cm⁻¹, moving the atoms mostly along b, with 95% of its kinetic energy on Ba; and the lowest mode of the waves that double the cell, at q = (0, 1/2, 0), is 50 cm⁻¹, moving the atoms mostly along c, with 60% of its kinetic energy on Ba, 24% on O and 11% on Si. A mode can be low because its atoms are heavy, so these shares needn't show which atom is held most loosely.", "A separate calculation of its harmonic spectrum, by frozen waves, found no imaginary mode at its own wavevectors."]}, "run_times": {"this_property": ["Drawing of randomly displaced supercells: 3 s on 4 vCPUs (AMD EPYC).", "r²SCAN single point, 40 runs: from 9 s (144 atoms, 2 k-points) to 70 s (240 atoms, 4 k-points) on 16 vCPUs (Intel Xeon), summing to 18 min.", "r²SCAN DFPT permittivity and Born charges with their ground state (48 atoms, 16 k-points, further k-points of its own for the field's response): 54 s on 16 vCPUs (Intel Xeon).", "phono3py and FourPhonon, phonon Boltzmann transport with three-phonon scattering and randomly sampled four-phonon processes, after a fit of force constants to given forces (48 atoms, 81 three-phonon q-points): 8.5 min on 16 vCPUs (AMD EPYC).", "Together these used 7.3 vCPU-hours."]}}